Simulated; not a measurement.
{"formula": "Am(CO3)F", "space_group": "P-62m", "property": "band gap", "method": {"name": "HSE06, without phonons or spin–orbit coupling", "program": "our DFT code", "known_error": "We have no test on such magnets, and in our tests on four magnetic dioxides of actinides HSE06 missed the measured gap by 0.3 eV on average."}, "notes": ["With americium this gap may depend on the code: in our one test, of its diiodide, VASP's was 0.4 eV narrower than our DFT code's.", "Spin–orbit coupling, which is left out, splits a partly filled f shell, and may change this gap markedly.", "The remaining notes are on the crystal's structure and ground state.", "Nearly all the compounds of Am from which the hull is built are copies of like elements' compounds, so a missing competing phase is likelier than usual.", "A partly filled 5f shell has several states in r²SCAN, and a calculation can end in one that is up to 0.1 eV per atom above the lowest, with another gap and another ranking of the magnetic orders. In our tests against measurement, r²SCAN bound trivalent americium too weakly, by about 0.8 eV for each Am atom, and tetravalent by 0.4. So it can make americium divalent where it really isn't.", "The ground state's moments on americium are the spins alone, without the orbital moments that spin–orbit coupling brings. In trivalent americium, the usual kind, the orbital moment cancels the spin, so americium may really have no moment.", "r²SCAN puts the filled 5f levels of americium too high and the empty ones too low, so the real gap may be much wider than r²SCAN's, as it was by 1.5 to 2 eV in our tests of three dioxides.", "r²SCAN can choose the wrong magnetic order, or give one to a crystal that really has none."], "caution": "Some of these results are doubtful; see the notes after them.", "structure": {"cell": {"a": 7.119, "c": 4.849}, "sites": [["Am", "3f", 0.3245, 0, 0], ["C", "3g", 0.6061, 0, 0.5], ["O", "3g", 0.4251, 0, 0.5], ["O", "6i", 0.6916, 0, 0.2682], ["F", "1a", 0, 0, 0], ["F", "2c", "1/3", "2/3", 0]], "relaxed_in": "r²SCAN", "starting_structure": "a guess, made by putting other elements into another crystal's structure, with its cell estimated from like compounds, by learned potentials and a fit to DFT's volumes"}, "values": {"band_gap_eV": 3.37, "gap_type": "direct", "valence_top_at": "K", "conduction_bottom_at": "K", "least_direct_gap_eV": 3.37, "band_gap_with_spin_orbit_eV": null}, "ground_state": {"method": "r²SCAN", "program": "our DFT code", "energy_above_hull_meV_per_atom": 0, "band_gap_eV": 0.39, "band_gap_with_spin_orbit_eV": 0.34, "magnetic_order": "ferrimagnetic", "kind_of_order_is_decided_in_this_method": false}, "notes_on_the_results": {"notes": ["Both edges belong to the majority spin.", "The conduction bands are as low at M, to within 0.01 eV.", "HSE06's state is the lower of two that were found with the d or f orbitals filled differently, by 6 meV per atom.", "HSE06 with spin–orbit coupling isn't set up here for magnets. The change that the coupling makes in r²SCAN would leave a gap of 3.32 eV, but what it does to this partly filled shell there needn't hold in HSE06.", "The remaining notes are on the crystal's structure and ground state.", "The magnetic order is undecided, since the lowest states are too close to rank with confidence.", "The gap depends on the order: in r²SCAN and on the same k-points, another state, with a net moment of 6.0 μB per formula unit, has a gap that is 0.20 eV narrower.", "In its magnetic order, a distortion shifts atoms by up to 0.02 Å, which is averaged out in the structure that is given."]}, "run_times": {"this_property": ["Our DFT code, HSE06 single point with band energies, 2 runs (18 atoms, 45 k-points, bands at 10 k-points, spin-polarised): 7.3 to 8.5 min each on 16 vCPUs (Intel Xeon).", "Our DFT code, PBEsol+U single point, 3 runs (18 atoms, 12 k-points, spin-polarised): 14 to 35 s each on 4 vCPUs (Intel Xeon), summing to 73 s.", "Our DFT code, PBEsol+U search for the lowest filling of the orbitals (18 atoms, 12 k-points, spin-polarised, light settings): 2.7 min on 4 vCPUs (Intel Xeon).", "Together these used 4.5 vCPU-hours."]}}